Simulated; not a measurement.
{"formula": "MnAu4", "space_group": "Immm", "property": "Mössbauer parameters", "of": {"nucleus": "197Au"}, "method": {"name": "r²SCAN", "program": "dft", "known_error": "Those of linear gold(I) were 11 to 38% too small, and those of square-planar gold(III) up to 1.9 mm/s off, most of all where the measured one is near zero. These runs use the DFT code's usual PAW data, as the ground state did."}, "notes": ["The hyperfine field rests on the calculated magnetic order, leaves out its orbital and dipolar parts, which can be as large, and isn't given as a value. It has hardly been tested at this nucleus, and may be several times off.", "Spin–orbit coupling is left out, which can move the gradients at and beside Au. In our tests it moved some heavy elements' by next to nothing, and Bi's in Bi₂Se₃ by over half.", "The gradients are those of the magnetic state, whose order, uneven filling of the orbitals or slight distortion can give a site a gradient or an asymmetry that the structure's symmetry forbids.", "The remaining notes are on the crystal's structure and ground state.", "r²SCAN can give a metal moments that are too large, or that the real one lacks, and can choose the wrong order."], "caution": "Some of these results are doubtful; see the notes after them.", "structure": {"cell": {"a": 3.408, "b": 3.489, "c": 14.465}, "sites": [["Mn", "2a", 0, 0, 0], ["Au", "4i", 0, 0, 0.1983], ["Au", "4i", 0, 0, 0.4044]], "relaxed_in": "r²SCAN", "starting_structure": "a calculated one from the Alexandria database"}, "values": {"sites": {"Au1": {"isomer_shift_mm_per_s": null, "quadrupole_splitting_mm_per_s": -0.14, "Vzz_1e21_V_per_m2": -1.27, "asymmetry": 0.16, "Vzz_axis": "along c (along its bonds to Au and Mn)", "contact_hyperfine_field_T": null}, "Au2": {"isomer_shift_mm_per_s": null, "quadrupole_splitting_mm_per_s": -1.41, "Vzz_1e21_V_per_m2": -13.3, "asymmetry": 0.03, "Vzz_axis": "along c (towards a neighbouring Au)", "contact_hyperfine_field_T": null}}}, "ground_state": {"method": "r²SCAN", "program": "dft", "energy_above_hull_meV_per_atom": 16, "magnetic_order": "ferromagnetic"}, "notes_on_the_results": {"notes": ["The parameters are for atoms at rest. Velocities are for the γ ray of 77.3 keV. The splitting has the sign of eQVzz, for the ground level's tabulated quadrupole moment Q of +547 mb (Stone, IAEA, INDC(NDS)-0833, 2021). A site's number counts its element's sites in the structure's order.", "At Au1 the isomer shift comes out as +0.34 mm/s.", "At Au1, a coarser mesh of k-points changes the quadrupole splitting by 0.02 mm/s.", "At Au1 the calculation gives a contact hyperfine field of −81.4 T, counted as positive along the crystal's net spin moment.", "At Au2 the isomer shift comes out as +1.58 mm/s.", "At Au2 the calculation gives a contact hyperfine field of −152.8 T, counted as positive along the crystal's net spin moment.", "By Löwdin's projections in the DFT code, Au1's d orbitals hold 9.77 electrons, and dxy + dx²−y² − (dxz + dyz)/2 − dz² is +0.02, with z along the axis of Vzz; Au2's d orbitals hold 9.74 electrons, and dxy + dx²−y² − (dxz + dyz)/2 − dz² is +0.01, with z along the axis of Vzz. These counts move charge from anions to cations, so they compare only between sites with like neighbours, and to about 0.03 electron. A positive imbalance makes Vzz more positive, but uneven p orbitals, which aren't counted, often outweigh it.", "The isomer shift is against a source in Pt, from the density at the nucleus by a straight line that is fitted to the measured shifts of 12 sites. It misses those by nearly a fifth of their range, so the shift isn't given as a value.", "The remaining notes are on the crystal's structure and ground state.", "The crystal's structure is within 0.1 Å of space group I4/mmm.", "The crystal lies 16 meV per atom above another structure of this formula, one from the Materials Project in space group I4/m."]}, "run_times": {"this_property": ["r²SCAN single point with electric field gradients (5 atoms, 4,608 k-points, spin-polarised): 65 s on 16 vCPUs (Intel Xeon).", "r²SCAN single point with electric field gradients on a coarser k-mesh as a check (5 atoms, 2,352 k-points, spin-polarised): 3.1 min on 4 vCPUs (Intel Xeon).", "r²SCAN single point (5 atoms, 1,024 k-points, spin-polarised): 89 s on 4 vCPUs (AMD EPYC).", "Together these used 36 vCPU-minutes."]}}